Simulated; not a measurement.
{"formula": "AgIn5Se8", "space_group": "P-42m", "property": "point defect", "of": {"defect": "In on Se's site", "site": ["Se", "4n", 0.2754, 0.2754, 0.8836]}, "method": {"name": "r²SCAN+rVV10 supercell at one k-point, searched from several starting structures in PBEsol, corrected for its size, and set against HSE06's band edges", "program": "VASP 6.6.1, with our DFT code for the band edges and the permittivity, and pydefect 0.10.1 for the correction"}, "notes": ["Charges from +3 to −3 were calculated, in a supercell of 56 atoms whose images lie 11.6 Å apart. There, at one mean-value k-point, away from Γ, VASP relaxed 25 defect structures with PBEsol, and then, with r²SCAN+rVV10, the best at each charge that the defect held. A relaxation stops, often at its first step in the second functional, once it is predicted to gain under 4 meV more in the first or 8 meV in the second, and that gain is counted. One that runs out of steps may have up to 50 meV left. The size correction (after Kumagai and Oba) uses a static permittivity of 10.4 to 11.5 by axis. Of two sites it is on the one that is lowest at a charge of −3, by 0.04 eV in PBEsol. Its other charges were started only there, and on another site its levels may differ.", "The remaining notes are on the crystal's structure and ground state.", "A real form can lie above another if it is made at high pressure or temperature. DFT can also misrank two forms, as r²SCAN puts rutile above anatase, and hcp Co above bcc.", "r²SCAN+rVV10 puts Cu's and Ag's filled d levels too high, so such a compound's gap is typically 0.6 to 1.1 eV too narrow, and can close."], "caution": "Some of these results are doubtful; see the notes after them.", "structure": {"cell": {"a": 5.799, "c": 11.761}, "sites": [["Ag", "1a", 0, 0, 0], ["In", "1b", 0.5, 0.5, 0.5], ["In", "4m", 0, 0.5, 0.2453], ["Se", "4n", 0.225, 0.225, 0.3883], ["Se", "4n", 0.2754, 0.2754, 0.8836]], "relaxed_in": "r²SCAN+rVV10", "starting_structure": "a measured one from the Crystallography Open Database"}, "values": {"host_band_gap_eV": 1.18, "stable_charges": null, "transition_levels": [{"charges": "+2/+1", "above_valence_band_eV": null, "below_conduction_band_eV": null}, {"charges": "+1/0", "above_valence_band_eV": 1.15, "below_conduction_band_eV": 0.03}], "formation_energy_with_fermi_level_at_valence_band_top_eV": {"+2": null, "+1": 0.54, "0": 1.69, "-1": 2.94}, "formation_energy_with_fermi_level_in_mid_gap_eV": null, "growth_for_these_energies": {"favours_the_defect": "most", "chemical_potentials_from_elements_at_0_K_eV": {"In": -0.66, "Se": -0.68}, "in_equilibrium_with": ["elemental Ag", "solid AgIn₃Se₅ (structure by analogy)", "solid In₂Se₃ (structure by analogy)"]}, "opposite_growth": {"chemical_potentials_from_elements_at_0_K_eV": {"In": -1.69, "Se": 0.0}, "in_equilibrium_with": ["elemental Se", "solid In₂Se₃ (structure by analogy)"], "adds_to_formation_energy_eV": 1.7}, "unpaired_electrons": {"+2": 1, "+1": 0, "0": 1}}, "ground_state": {"method": "r²SCAN+rVV10", "program": "our DFT code", "energy_above_hull_meV_per_atom": 6, "magnetic_order": "none"}, "notes_on_the_results": {"notes": ["Aligned by the mean electrostatic potential, HSE06's valence-band top lies 0.36 eV below r²SCAN+rVV10's, and its conduction-band bottom 0.19 eV above r²SCAN+rVV10's, whose gap is 0.63 eV with the supercell's settings. Unless it is said below, a deep level stays put while those edges move, so its depth changes by that edge's shift.", "No negative state was found to be stable in the gap (though the crossing (0/−1) lies only 0.07 eV inside the conduction band). It isn't clear whether one of its orbitals shifts with a band edge from r²SCAN to HSE06, which leaves its level (+3/+1) unsettled.", "At a charge of 0, with one unpaired electron and 42% of the atoms' spin on two In and one Se, it has 3 Se at 2.86 to 3.05 Å, 1 Ag at 2.87 Å and 2 In at 3.22 to 3.26 Å, where Se had 2 In at 2.56 Å and 1 Ag at 2.64 Å, and lies 1.4 Å off the site. At a charge of +1, it has 3 Se at 2.80 to 3.02 Å, 2 In at 2.89 Å and 1 Ag at 3.36 Å, where Se had 2 In at 2.56 Å and 1 Ag at 2.64 Å, and lies 1.1 Å off the site. At a charge of +3, it has 3 Se at 2.69 Å and 1 Ag at 2.81 Å, where Se had 2 In at 2.56 Å and 1 Ag at 2.64 Å (of which 2 In are now 3.61 to 3.66 Å away), and lies 1.8 Å off the site, and one Ag atom has moved 1.1 Å towards the defect's site.", "These energies put the crystal 2 meV per atom above its competing phases of other formulas, which is within the functional's error, so it is taken as level with them, which narrows the chemical potentials' range or fixes them.", "The following capture's numbers are only for information, and aren't settled, since the energy of one of its two charges isn't. At a charge of +3 the defect can capture an electron from the conduction-band bottom, which frees 0.78 eV. Its luminescence isn't settled, since with the atoms held the charge of +2 came out below its relaxed state, so these numbers are only for information. The relaxation is −0.08 eV within the cell, and −0.01 eV with the correction for its size, which would put the emission's peak at 0.79 eV. This capture is at the level (+3/+2), 0.40 eV above the valence-band top and 0.78 eV below the conduction-band bottom. That isn't among the levels above, since the state at a charge of +2 misses being stable by 0.12 eV where it comes nearest. In that state, with one unpaired electron and 59% of the atoms' spin on two In and two Se, it has 3 Se at 2.77 to 2.88 Å and 2 In at 3.08 to 3.12 Å, where Se had 2 In at 2.56 Å and 1 Ag at 2.64 Å (of which 1 Ag is now 3.58 Å away), and lies 1.3 Å off the site.", "The energy at a charge of +3 turns on whether one of its orbitals shifts with a band edge from r²SCAN to HSE06, so neither that nor its levels are settled. At a charge of +2 the search missed a lower structure, that of the next charge, so its energy and levels aren't settled. That charge may be the lowest in mid-gap, so the energy there isn't settled. Whether a charge more positive than +2 is stable isn't known, since that turns on an energy that this method can't give.", "These numbers aren't settled, and are only for information. The charges that came out stable are +3, +1 and 0. With the Fermi level at the valence-band top, the formation energy came out at −0.02 eV at a charge of +3 and 0.38 eV at +2. Counted from the valence-band top, the runs put the level (+3/+1) at 0.28 eV. In mid-gap the formation energy came out at 1.13 eV.", "With the Fermi level at the valence-band top, the formation energy is 7.31 eV at a charge of −3. By these runs that charge is never stable, and in a larger cell the defect may not keep it.", "No charge more positive than +3 was calculated, though it may reach one, so a level may be missing, and the formation energy too high. Only the nearest neighbours are listed, so longer bonds may be left out.", "The remaining notes are on the crystal's structure and ground state.", "The crystal lies 6 meV per atom above another structure of this formula, one built by analogy with a form of AgIn₅S₈, in space group F-43m."], "on_the_method": {"known_error": "This sort of defect wasn't checked systematically, but donors' levels deeper than 0.1 eV were 0.4 eV from measured ones on average, and anion vacancies' 0.6 eV; formation energies were 0.5 eV off for Schottky and Frenkel pairs, nearly all in halides, and a like calculation of neutral oxygen vacancies was 0.8 eV off."}}, "run_times": {"this_property": ["Our DFT code, r²SCAN single point, 2 runs (14 atoms): 17 s (32 k-points) and 29 s (100 k-points) on 4 vCPUs (AMD EPYC).", "Our DFT code, r²SCAN single point with band energies (14 atoms, 64 k-points, bands at 59 k-points): 21 s on 16 vCPUs (AMD EPYC).", "Our DFT code, r²SCAN single point with band energies (14 atoms, 64 k-points, bands at 14 k-points): 31 s on 4 vCPUs (AMD EPYC).", "Our DFT code, HSE06 single point with band energies (14 atoms, 75 k-points, bands at 2 k-points): 4.1 min on 16 vCPUs (AMD EPYC).", "Our DFT code, r²SCAN single point with band energies (14 atoms, 75 k-points, bands at 4 k-points): 15 s on 4 vCPUs (AMD EPYC).", "Our DFT code, r²SCAN DFPT Γ-point phonons, permittivity and Born charges with their ground state (14 atoms, 100 k-points, 405-point k-mesh for the density and further k-points of its own for the field's response): 4.1 min on 16 vCPUs (AMD EPYC).", "pydefect, finite-size charge corrections, 30 runs: 2 to 4 s each on 4 vCPUs (AMD EPYC), summing to 76 s.", "Its runs, timed or not, include those on the perfect crystal, and any on an element, but not those behind its hull of competing phases."]}}